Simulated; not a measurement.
{"fragment": "Al(CH3)Cl", "formula": "AlCH3Cl", "face": "γ-TiAl(110)", "about": "Part of a network of reactions for the thermal atomic layer deposition of TiAl on itself. The slab was cut from the crystal at rev-vdW-DF2's lattice (a = 2.808, c = 4.064 Å), and is 8.4 Å thick, with its lowest 57% of atoms held and Al outermost. Its indices are those of the usual four-atom cell, whose a is √2 times that one. In rev-vdW-DF2 it had the lowest surface energy, by only 1 to 3%, of 8 endings of 5 low-index faces that aren't polar, each in its smallest cell, at chemical potentials midway between those of the film's equilibria with its two neighbouring solids. In rev-vdW-DF2's tests of this slab with Cl, CO and an adatom, a finer k-mesh than the energies' moved an energy of adsorption by up to 0.02 eV (1.3%), a wider cell (where the site was the same) by 0.02 eV (1.4%), and more held layers by 0.09 eV (6.0%), where the percentages are of those energies' mean size. The film is taken to be this form of the crystal, though it may grow in another, or be amorphous. The clean slab has no moment in rev-vdW-DF2, but r²SCAN+rVV10 has a magnetic state that is 5 meV an atom lower, which isn't used.", "method": "Plane-wave PAW DFT. rev-vdW-DF2 made the structures and vibrations, from starts that learned potentials proposed, and r²SCAN+rVV10, optB88-vdW and RPBE are single points on those structures. optB88-vdW is close kin to rev-vdW-DF2, so their agreement shows little, and RPBE has no dispersion, so it binds large fragments too weakly. A star marks what is adsorbed. Each fragment is alone in its cell on a clean face, where a film that grows is crowded and rough. Energies are electronic, with no zero-point energy unless they say so. The slab is Al48Ti36, with its lowest 48 atoms held, in a cell of 1.37 nm² by 25 Å, with a dipole correction. Its k-mesh is 2×2 shifted for structures and 3×3 for energies, which are extrapolated from a Gaussian smearing of 0.2 eV. Each energy had a search for lower electronic states. rev-vdW-DF2's also tested for a magnet, and the other methods have spin only where it found one. Free molecules and solids were relaxed in rev-vdW-DF2 too, in cells and meshes of their own, and each method has one cutoff for them and the slab. Atoms count as bonded within 1.22 times the sum of their covalent radii plus 0.1 Å, and hollows of different stacking aren't told apart. Wavenumbers are with the slab held still, so by the reduced mass the stretch of a bond to one of its atoms is too low, by up to about half where that atom is much the lighter.", "search": "The learned potential PET-MAD relaxed 112 starts, which were made by docking it at random sites. It then tried 64 changes to the lowest. Another learned potential relaxed 144 more starts. DFT relaxed 3 of the proposed structures.", "known_errors": ["Against 9 binding energies of H, O and small molecules on Ru, Rh and Ir, derived from measurements, the mean absolute error was 0.33 eV (29% of the mean size) in rev-vdW-DF2, 0.49 (43%) in r²SCAN+rVV10, 0.33 (29%) in optB88-vdW and 0.29 (25%) in RPBE. In rev-vdW-DF2, all of them were too strong. RPBE's error is mostly that of NH₃ and two alkanes, which it binds too weakly or not at all. In rev-vdW-DF2, 7 differences between them of over 0.2 eV (0.61 on average) were 25% off, and 100% had the right sign. So rev-vdW-DF2 missed our pass mark (0.2 eV and 25%, with differences under 50% off and 85% right in sign). Trends between faces are barely tested. No measured case had a halogen, a precursor or a large ligand, or was on Mo or a compound.", "In all 26 whole reactions that were checked against tabulated enthalpies (of metal halides, carbonyls and RuO₄), all four methods put the way from the gaseous precursor to the film too far uphill, by a mean 1.6 to 1.9 eV a molecule (47% to 57% of the mean size). Their spread doesn't show this error, and how it's shared among the steps is unknown.", "A random 75 early fragments were searched again, about three times as hard and from another seed. In rev-vdW-DF2 that found a state over 0.1 eV lower (3% of a mean formation energy) in 6 of them, by at most 0.8 eV. The larger ones among them had had about 50 to 65 starts on PET-MAD, where later ones have 112."], "first_starts_that_became_something_else_on_PET-MAD": {"Al(CH3)* + Cl*": 2}, "formation_energy_eV": {"reaction": "Al(solid) + CH4(g) + HCl(g) → Al(CH3)Cl* + H2(g)", "rev-vdW-DF2": -1.74, "r²SCAN+rVV10": -1.83, "optB88-vdW": -1.9, "RPBE": -1.19, "range": "0.71 eV, 43% of their mean size (0.16 eV without RPBE)", "signs": "agree"}, "in_rev-vdW-DF2": {"bonded": "Al to 4 Al and 1 Ti; Cl to 1 Al", "bonds_to_the_slab_Å": {"Al1–Ti(s)": [2.66], "Al1–Al(s)": [2.86, 2.87, 2.93, 2.94], "Cl6–Al(s)": [2.35]}, "own_bonds_Å": {"Al1–C2": 1.98, "C2–H3": 1.1, "C2–H4": 1.1, "C2–H5": 1.1, "Al1–Cl6": 2.44}, "bader_charge_e": -0.59, "bader_charges_e": {"Al1": 1.0, "C2": -0.71, "H3": 0.01, "H4": -0.02, "H5": 0.01, "Cl6": -0.88}, "work_function_eV": {"clean": 4.29, "with_it": 4.46}, "d_band_centre_of_the_bonded_atoms_when_clean_eV": 1.13, "largest_move_of_a_slab_atom_Å": 0.19, "structure_Å": "Al1 0.00 0.00 1.40; C2 0.74 0.70 3.09; H3 -0.05 1.22 3.65; H4 1.57 1.41 2.95; H5 1.10 -0.13 3.72; Cl6 -1.72 -1.38 2.44; Ti(s) 0.00 -0.04 -1.27; Al(s) 2.14 -1.43 0.00; Al(s) -2.11 -1.47 0.13; Al(s) 2.17 1.35 -0.05; Al(s) -2.07 1.38 -0.02"}, "run_times": ["a search for a fragment's poses with the learned potential PET-MAD (90 atoms): 490 s on 16 vCPUs (AMD EPYC).", "relaxations with a learned potential, and not DFT (90 atoms): 25 s on one shared H100.", "rev-vdW-DF2 relaxation of a slab, 4 runs (84 to 90 atoms): 24 to 372 s each on 16 vCPUs (AMD EPYC, Intel Xeon).", "rev-vdW-DF2 single point on a slab, with a search for lower electronic states, 3 runs (84 to 90 atoms): 22 to 274 s each on 16 vCPUs (AMD EPYC).", "r²SCAN+rVV10 single point on a slab, with a search for lower electronic states, 2 runs (84 to 90 atoms): 85 to 152 s each on 16 vCPUs (AMD EPYC).", "optB88-vdW single point on a slab, with a search for lower electronic states, 2 runs (84 to 90 atoms): 35 to 44 s each on 16 vCPUs (AMD EPYC).", "RPBE single point on a slab, with a search for lower electronic states, 2 runs (84 to 90 atoms): 26 to 34 s each on 16 vCPUs (AMD EPYC).", "rev-vdW-DF2 force constants of an adsorbate by finite differences in the DFT code (90 atoms): 465 s on 16 vCPUs (AMD EPYC)."]}